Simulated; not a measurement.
{"formula": "Ac2HgOsO8", "space_group": "C2/m", "property": "electric field gradients and quadrupole couplings", "method": {"name": "r²SCAN", "program": "dft", "known_error": "These runs use's own PAW data, which differ from the ground state's."}, "notes": ["The gradients are for atoms at rest. Vzz is the tensor's principal value of largest size. A coupling is the size of eQVzz/h, for the isotope's tabulated quadrupole moment Q (Stone, IAEA, INDC(NDS)-0833, 2021). A site's number counts its element's sites in the structure's order.", "Spin–orbit coupling is left out, which can move the gradients at and beside Hg and Os. In our tests it moved some heavy elements' by next to nothing, and Bi's in Bi₂Se₃ by over half.", "The remaining notes are on the crystal's structure and ground state.", "The gap in r²SCAN is typically 20 to 30% too narrow, by our tests."], "caution": "Some of these results are doubtful; see the notes after them.", "values": {"sites": {"Hg": {"Vzz_1e21_V_per_m2": -73.3, "asymmetry": 0.11, "Vzz_axis": "towards a neighbouring O", "isotope": "201Hg", "quadrupole_coupling_size_MHz": 686, "highest_NQR_line_MHz": 344}, "Ac": {"Vzz_1e21_V_per_m2": -29.1, "asymmetry": 0.98}, "Os": {"Vzz_1e21_V_per_m2": 7.43, "asymmetry": 0.25, "isotope": "189Os", "quadrupole_coupling_size_MHz": 154, "highest_NQR_line_MHz": 78.0}, "O1": {"Vzz_1e21_V_per_m2": 1.83, "asymmetry": 0.57, "isotope": "17O", "quadrupole_coupling_size_MHz": 1.13, "highest_NQR_line_MHz": 0.322}, "O2": {"Vzz_1e21_V_per_m2": 11.6, "asymmetry": 0.13, "isotope": "17O", "quadrupole_coupling_size_MHz": 7.2, "highest_NQR_line_MHz": 2.15}, "O3": {"Vzz_1e21_V_per_m2": 2.49, "asymmetry": 0.14, "isotope": "17O", "quadrupole_coupling_size_MHz": 1.54, "highest_NQR_line_MHz": 0.46}}}, "structure": {"cell": {"a": 6.649, "b": 7.22, "c": 8.046, "beta": 95.13}, "sites": [["Hg", "2a", 0, 0, 0], ["Ac", "4i", 0.4452, 0, 0.7474], ["Os", "2c", 0, 0, 0.5], ["O", "4i", 0.2644, 0, 0.4513], ["O", "4i", 0.297, 0, 0.0192], ["O", "8j", 0.0656, 0.1769, 0.6635]], "relaxed_in": "r²SCAN", "starting_structure": "a calculated one from the Alexandria database"}, "ground_state": {"method": "r²SCAN", "program": "dft", "energy_above_hull_meV_per_atom": 0, "magnetic_order": "none"}, "notes_on_the_results": {"notes": ["We haven't compared a gradient at Hg, Ac and Os with measurement, so the known error doesn't cover it.", "Where the asymmetry is near 1, Vzz's sign and axis say little."]}, "run_times": {"this_property": ["r²SCAN single point with electric field gradients (12 atoms, 216 k-points): 31 s on 4 vCPUs (Intel Xeon)."]}}